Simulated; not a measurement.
{"formula": "GdRh2", "space_group": "Fd-3m", "property": "relaxed structure and ground state", "method": {"name": "revPBE+D3", "program": "dft", "in_general": "The crystal is relaxed with density functional theory in a plane-wave PAW code, using revPBE+D3, with spin. That is revPBE, a GGA functional, with the D3(BJ) correction for dispersion forces. DFT starts from a learned potential's guess (PET-MAD or PET-OMat) where that lies near the starting structure, and from the starting structure too where the guess goes far. A few collinear magnetic orders are tried wherever a moment survives, and the relaxation keeps the starting symmetry unless such an order lowers it. All this is at 0 K, for perfectly ordered crystals, without zero-point energy, spin–orbit coupling or a Hubbard U."}, "structure": {"origin_choice": 2, "cell": {"a": 7.445}, "sites": [["Gd", "8a", 0.125, 0.125, 0.125], ["Rh", "16d", 0.5, 0.5, 0.5]], "relaxed_in": "revPBE+D3", "starting_structure": "a calculated one from the Materials Project", "before_relaxation": {"space_group": "Fd-3m", "origin_choice": 2, "cell": {"a": 7.531}, "sites": [["Gd", "8a", 0.125, 0.125, 0.125], ["Rh", "16d", 0.5, 0.5, 0.5]]}}, "values": {"volume_Å3_per_atom": 17.19, "density_g_per_cm3": 11.69, "formation_energy_eV_per_atom": -0.731, "band_gap_eV": 0.0, "magnetic_order": "ferromagnetic", "net_spin_moment_μB_per_formula_unit": 7.01, "largest_atomic_spin_moment_μB": 6.98}, "notes_on_the_results": {"notes": ["Relaxed GdRh₂: space group Fd-3m, 6 atoms in the primitive cell, 17.19 Å³ per atom, 11.69 g/cm³", "Neighbours: Gd has 12 Rh at 3.09 Å and 4 Gd at 3.22 Å. Rh has 6 Rh at 2.63 Å and 6 Gd at 3.09 Å [icosahedron].", "Formation energy: −0.731 eV per atom, from hcp Gd (space group P6_3/mmc, antiferromagnetic in revPBE+D3, unlike the real metal) and fcc Rh (space group Fm-3m).", "Magnetism: ferromagnetic, with a net moment of 7.01 μB per formula unit (μ₀M = 1.584 T). The moments within atomic spheres, whose radii are about 0.4 of each atom's shortest bond and so grow with it, are Gd 6.98, Rh −0.05 μB.", "This is the lowest state found from five collinear starts. On the structure relaxed from parallel spins, rougher runs with fewer k-points give the states these energies in meV per Gd, by the share of Gd–Gd pairs that are opposed: parallel, 0; 3/4 at 3.22 Å, +3.9; 1/4 at 3.22 Å, +5.6; half at 3.22 Å, +7.4; all at 3.22 Å, +9.6. With the full k-points, and relaxed only where that promised a gain, the best other state lies 4.9 meV per Gd higher.", "Band gap (revPBE+D3): none, so it is a metal. The density of states at the Fermi level, averaged over about 0.1 eV, is 0.49 per eV per atom. Its spin polarisation is 1%, in favour of the majority spin."]}, "run_times": {"this_calculation": ["revPBE+D3 single point, 9 runs (spin-polarised): from 4 s (6 atoms, 7×7×7 k-mesh, light settings) to 21 s (12 atoms, 256 k-points, light settings) on 4 vCPUs, summing to 81 s.", "revPBE+D3 single point (12 atoms, 512 k-points, spin-polarised): 15 s on 16 vCPUs (Intel Xeon).", "revPBE+D3 relaxation (6 atoms, 7×7×7 k-mesh, spin-polarised, 5 steps): 22 s on 4 vCPUs (Intel Xeon).", "revPBE+D3 single point with band energies (6 atoms, 1,024 k-points, bands at 83 k-points, spin-polarised): 37 s on 4 vCPUs (Intel Xeon).", "s-dftd3, D3 dispersion energies at several volumes (6 atoms): 2 s on 4 vCPUs (AMD EPYC).", "Together these used 13 vCPU-minutes."]}}